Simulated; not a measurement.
{"formula": "Y6Zn5Sn", "space_group": "Cmmm", "property": "orbital make-up of the electronic states", "method": {"name": "r²SCAN, with Löwdin's projections of the states", "program": "our DFT code", "known_error": "In our tests on 61 crystals, our DFT code and VASP agreed within 0.05 eV on a centre and 1 point on a share nine times in ten, but another choice of orbitals often changes a share by 10 to 60% of itself, and typically moves a centre by 0.1 eV, or by 0.3 for an early metal's d and 0.7 for a metal's p."}, "notes": ["Our DFT code projects the states on free atoms' orbitals, made orthogonal by Löwdin's method, and our own script averages over energy, so counts and shares are approximate.", "A shell's centre is the mean energy of the middle 80% of its filled states, over all its element's atoms, and its marks are the means around their 10% and 90% points. Its count includes its share of the bonds, so a formally empty shell has one too.", "In our tests against measurement (in arXiv:1505.05245 and arXiv:2007.11150), r²SCAN put the d states of Zn and Cd 1.6 to 3.2 eV too high.", "Energies are from the Fermi level, and states are counted down to −17 eV. A shell may have gaps between its marks, so its centre is a mean and needn't be a level. Weight in a distant band can pull a mark far out, and the centre too.", "Densities of states are of both spins, and are converged to about 5%, except beside narrow peaks and in dips. Those at the Fermi level are averaged over about 0.1 eV, so beside a steep edge they take in its tail.", "The rest of the states lies in shells that aren't named, such as most elements' outer s, or in no orbital, as between the atoms. Most metals' empty p shells aren't projected on, so their neighbours' counts and shares take in part of that weight.", "The d shell of Y is wide enough to take in part of the neighbours' states, so its weight in the filled states and at the Fermi level can be too high.", "These states are calculated without spin–orbit coupling, which would split Sn 5p."], "structure": {"cell": {"a": 5.086, "b": 15.332, "c": 7.188}, "sites": [["Y", "4k", 0, 0, 0.2423], ["Y", "8n", 0, 0.3296, 0.2437], ["Zn", "2b", 0.5, 0, 0], ["Zn", "4i", 0, 0.1653, 0], ["Zn", "4j", 0, 0.1749, 0.5], ["Sn", "2c", 0.5, 0, 0.5]], "relaxed_in": "r²SCAN", "starting_structure": "a guess, made by putting other elements into a known structure and scaling its cell"}, "values": {"filled_shells": {"Y 4d": {"electrons_per_atom": 2.4, "centre_eV": -1.77, "lower_mark_eV": -4.9, "upper_mark_eV": -0.2}, "Zn 3d": {"electrons_per_atom": 9.9, "centre_eV": -7.18, "lower_mark_eV": -7.3, "upper_mark_eV": -7.1}, "Sn 5s": {"electrons_per_atom": 1.4, "centre_eV": -7.78, "lower_mark_eV": -8.3, "upper_mark_eV": -5.0}, "Sn 5p": {"electrons_per_atom": 3.3, "centre_eV": -2.33, "lower_mark_eV": -4.5, "upper_mark_eV": -0.9}}, "states_at_the_fermi_level_per_eV_per_atom": 0.8, "mean_states_per_eV_per_atom_in_ranges_from_the_fermi_level": {"−1.5 to 0 eV": 0.63, "−0.3 to 0 eV": 0.77, "0 to 0.3 eV": 0.62, "0 to 1.5 eV": 0.72}, "shares_at_the_fermi_level_percent": {"Y 4d": 82, "Sn 5p": 2, "Zn 3d": 1, "the rest": 15}, "states_at_the_fermi_level_per_eV_per_atom_of_its_element": {"Y 4d": 1.31, "Zn 3d": 0.022, "Sn 5s": 0.022, "Sn 5p": 0.17}}, "ground_state": {"method": "r²SCAN", "program": "our DFT code", "energy_above_hull_meV_per_atom": 45, "magnetic_order": "none"}, "notes_on_the_results": {"notes": ["Within 1.5 eV of the Fermi level the density of states, per eV and atom and averaged over about 0.1 eV, is highest (1.33) at +1.40 eV. Within 1.5 eV of the Fermi level it is lowest (0.28) at +0.75 eV."]}, "run_times": {"this_property": ["Our DFT code, r²SCAN single point with density of states (12 atoms, 320 k-points, 1,764-point k-mesh for the density of states): 1.8 min on 16 vCPUs (Intel Xeon)."]}}